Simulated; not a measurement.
{"material": "amorphous SiO₂/largely crystalline HfO₂ with an oxide layer of 50% Sc and 50% Sr", "family": "dipole layers between amorphous silica and largely crystalline hafnia", "design": {"dopant": "Sr", "codopant": "Sc", "share": 50}, "added_cations_1e14_per_cm2": {"Sc": 3.63, "Sr": 3.63}, "method": "Learned potentials made this structure. NEP89 quenched the two films, and PET-MAD relaxed them, and then, with every mass set to 25 u, melted the middle of the stack at 5000 K, held it at 3200 K for 4.5 ps, cooled it to 1400 K in 9 ps and then to 100 K, and relaxed it. r²SCAN at 500 eV (PAW, Γ point, dipole correction) then relaxed it for up to 12 steps, towards 0.12 eV/Å. Atoms tagged 0 stayed where the potentials put them, and those tagged 2 moved as one body. The undoped stacks' and crystalline oxides' values were calculated beforehand in the DFT code, with the same PAW files. A threshold shift is the vacuum step of a blank, which is the same stack with a layer of HfO₂, less this stack's.", "check_against_measurements": "This method missed its check: for six elements, differences between mean shifts were 0.32 V off, where 0.25 was allowed and predicting no change gives 0.44. That supports a large change's direction, and not its size. The other quantities are unchecked. Measured with Sc alone, in other stacks: −0.05 V for a whole film of its oxide, with fixed charge taken out (Adachi et al., ECS Transactions 11(4), 157, 2007). Measured with Sr alone, in other stacks: the most negative of five caps of unknown dose (Kirsch et al., Applied Physics Letters, 2008), whose shifts were 0.25 to 0.6 V in size (Sivasubramani et al., VLSI Symposium 2007).", "limits": "There is no silicon channel, gate metal or fixed charge, and the layer was put at the interface by hand. The potentials have no explicit long-range electrostatics. PET-MAD's energies favour large dipoles more than r²SCAN's do, so it probably exaggerates differences between layers. The slab's free faces can set its gap. The melt's height is fixed by an assumed volume for each oxide, which the added thickness mostly repeats.", "note": "This is one small glass. Its step scatters from glass to glass by 0.6 to 1.2 V, depending on the layer, so only the mean of many is a prediction. A state's shares are as the DFT code divides it among the atoms, and another division would give other shares.", "zero_of_the_shifts": "The blank only adds HfO₂ to HfO₂, which should shift nothing, yet its vacuum step lies 0.26 ± 0.05 V from that of the stack with no layer, for an unknown cause. So the zero of these shifts is unsure by about that much, and those from the blank were mostly more negative than the measured ones.", "threshold_shift_of_all_cells_V": {"mean": -0.715, "standard_error": 0.079, "cells": 128, "mean_from_the_stack_with_no_layer": -0.45}, "r2SCAN": {"vacuum_step_hafnia_less_silica_eV": -1.384, "slab_gap_eV": 3.918, "highest_filled_state_shares": {"O": 0.95, "Si": 0.02, "Hf": 0.01, "Sc": 0.01, "Sr": 0.02}, "lowest_empty_state_shares": {"O": 0.4, "Si": 0.0, "Hf": 0.6, "Sc": 0.0, "Sr": 0.0}, "threshold_shift_V": -0.038, "largest_force_left_eV_per_angstrom": 0.239, "dopants": {"Sc": {"effective_coordination_number": 4.99, "oxygen_bond_angstrom": 2.086, "share_of_its_oxygens_on_Si": 0.56, "share_of_its_oxygens_on_Hf": 0.44}, "Sr": {"effective_coordination_number": 4.98, "oxygen_bond_angstrom": 2.508, "share_of_its_oxygens_on_Si": 0.64, "share_of_its_oxygens_on_Hf": 0.41}}, "Si_O_Si_bridges": 41, "oxygens_on_one_Si": 14, "O_O_bonds": 0}, "structure_from_the_learned_potentials": {"cell_angstrom": [10.5, 10.5, 29.0], "elements": "O O Si O O O O O O Si Si O Si Si Si O O O Si O O O Si O O O Si Si O O Si O O O Si O Si O O Si O O O O O Si O Si O Si Si O O Si Si Si O O O O O Si O O O O Si Si O O O O Hf Hf O Hf O O Hf O Hf O O Hf Hf O Hf O Hf O O O O O O Hf O O O O O Hf O Hf O O Hf Hf O O Hf O O O O O O O O O Hf O O O O Hf O O Hf Hf Hf O O Hf O Hf Hf O O O O O Hf O Sc O Sc O O O Sr Sc O Sr O Sc O O O Sr Sr O", "tags": "100001000111110101000100000111101001000111011101100111001001000100101010111212121111222121222211111122111121212122212122121122121111222222221122111111111111111111", "positions_angstrom": [[5.207, 4.367, 10.241], [2.27, 1.735, 8.449], [4.449, 5.534, 6.251], [8.019, 7.15, 5.259], [8.524, 3.012, 6.483], [0.976, 4.951, 10.52], [5.318, 6.712, 5.51], [0.569, 9.319, 8.699], [6.514, 10.289, 7.749], [2.978, 0.754, 9.62], [5.711, 5.322, 11.538], [5.462, 8.464, 9.381], [9.468, 0.179, 14.309], [10.168, 7.326, 12.346], [6.81, 8.898, 8.566], [0.255, 0.314, 13.392], [5.598, 1.404, 5.886], [8.318, 8.972, 9.173], [6.651, 0.181, 6.151], [6.735, 7.722, 7.456], [9.37, 0.597, 7.902], [0.703, 7.826, 13.538], [8.494, 4.187, 7.596], [1.124, 5.967, 8.374], [9.398, 8.479, 6.95], [2.342, 7.92, 7.228], [1.857, 1.486, 6.861], [10.365, 3.779, 10.096], [4.528, 0.995, 10.227], [5.063, 4.728, 12.855], [8.267, 9.796, 11.799], [7.057, 4.287, 8.296], [5.151, 6.8, 11.299], [2.818, 5.676, 6.157], [5.484, 4.293, 8.641], [9.72, 9.42, 15.371], [4.62, 2.615, 6.384], [8.17, 0.663, 5.714], [8.886, 5.684, 7.18], [4.373, 7.874, 10.424], [0.509, 7.368, 10.914], [7.315, 5.417, 11.508], [1.88, 10.378, 6.629], [2.863, 2.301, 16.426], [0.782, 2.525, 10.307], [1.426, 6.406, 9.956], [4.791, 5.529, 7.846], [3.418, 1.679, 15.025], [4.219, 9.171, 11.448], [1.972, 9.331, 7.862], [1.638, 6.504, 6.908], [9.263, 3.715, 11.311], [9.269, 0.209, 10.966], [8.478, 4.675, 12.4], [9.27, 1.555, 6.579], [6.573, 7.714, 5.837], [2.932, 7.132, 10.031], [0.367, 1.914, 6.302], [4.869, 4.063, 5.651], [6.774, 9.907, 11.117], [4.868, 2.918, 7.985], [9.285, 6.987, 6.297], [3.149, 9.836, 8.854], [7.826, 3.873, 13.612], [9.59, 3.572, 8.624], [6.321, 9.27, 5.364], [5.269, 10.488, 11.379], [9.541, 9.507, 8.206], [2.131, 0.536, 10.984], [3.066, 2.214, 6.064], [3.545, 0.02, 15.244], [0.346, 6.641, 5.906], [4.581, 4.488, 19.557], [8.357, 4.365, 19.596], [8.262, 8.184, 18.009], [2.975, 0.716, 22.204], [1.28, 5.854, 18.132], [8.224, 9.807, 21.725], [4.733, 9.593, 19.658], [6.473, 7.402, 23.739], [0.783, 8.013, 15.638], [4.843, 2.432, 14.688], [9.962, 5.793, 20.104], [6.443, 1.561, 17.879], [9.974, 5.963, 22.215], [2.97, 4.589, 23.689], [8.228, 3.299, 23.312], [3.029, 5.791, 20.063], [4.726, 8.55, 23.31], [6.486, 8.323, 19.795], [1.226, 7.079, 21.923], [4.723, 1.834, 21.919], [4.725, 7.082, 21.921], [2.972, 9.84, 23.672], [6.413, 0.392, 20.018], [8.244, 9.625, 19.63], [8.102, 10.399, 13.356], [3.099, 0.485, 20.092], [2.804, 8.502, 19.618], [4.648, 0.267, 17.901], [9.973, 7.402, 23.738], [2.975, 5.962, 22.216], [4.962, 2.786, 18.591], [1.197, 4.566, 19.653], [6.387, 7.748, 16.276], [9.889, 0.431, 20.064], [6.474, 5.966, 22.212], [3.092, 1.661, 18.297], [9.978, 2.149, 23.732], [1.357, 0.643, 18.129], [8.225, 8.553, 23.31], [2.472, 1.825, 13.731], [8.23, 4.558, 21.732], [1.229, 1.833, 21.913], [1.22, 9.805, 21.725], [0.932, 8.422, 17.744], [6.477, 9.845, 23.682], [10.066, 6.74, 16.239], [4.73, 9.806, 21.726], [9.979, 4.591, 23.69], [1.093, 9.73, 19.533], [2.974, 2.146, 23.739], [6.413, 5.436, 19.985], [4.701, 8.251, 18.07], [4.72, 4.555, 21.733], [4.724, 3.298, 23.314], [8.163, 5.678, 18.092], [6.475, 4.592, 23.684], [2.907, 7.148, 18.134], [6.463, 6.994, 18.254], [9.933, 6.967, 18.314], [9.974, 8.432, 19.788], [8.223, 7.082, 21.921], [9.976, 0.714, 22.206], [6.474, 2.152, 23.735], [1.225, 8.549, 23.31], [6.474, 0.716, 22.207], [2.977, 7.399, 23.741], [9.974, 9.843, 23.68], [8.226, 1.833, 21.919], [8.019, 0.146, 17.851], [2.698, 3.298, 19.407], [1.227, 3.298, 23.311], [1.225, 4.554, 21.73], [0.302, 1.19, 11.556], [4.666, 5.739, 17.961], [7.835, 9.196, 16.319], [2.835, 7.758, 16.121], [9.56, 5.877, 12.758], [7.656, 2.706, 18.946], [2.506, 9.844, 13.145], [6.744, 1.501, 14.58], [5.287, 0.804, 12.734], [9.807, 1.786, 17.474], [8.896, 1.37, 15.186], [4.7, 9.251, 16.274], [6.862, 2.6, 16.29], [6.33, 10.427, 15.781], [10.174, 3.491, 19.067], [6.021, 4.609, 15.113], [3.882, 2.797, 12.15], [8.885, 8.32, 12.106]]}, "structure_after_r2SCAN": {"cell_angstrom": [10.5, 10.5, 29.0], "elements": "O O Si O O O O O O Si Si O Si Si Si O O O Si O O O Si O O O Si Si O O Si O O O Si O Si O O Si O O O O O Si O Si O Si Si O O Si Si Si O O O O O Si O O O O Si Si O O O O Hf Hf O Hf O O Hf O Hf O O Hf Hf O Hf O Hf O O O O O O Hf O O O O O Hf O Hf O O Hf Hf O O Hf O O O O O O O O O Hf O O O O Hf O O Hf Hf Hf O O Hf O Hf Hf O O O O O Hf O Sc O Sc O O O Sr Sc O Sr O Sc O O O Sr Sr O", "tags": "100001000111110101000100000111101001000111011101100111001001000100101010111212121111222121222211111122111121212122212122121122121111222222221122111111111111111111", "positions_angstrom": [[5.097, 4.369, 10.214], [2.27, 1.735, 8.449], [4.449, 5.534, 6.251], [8.019, 7.15, 5.259], [8.524, 3.012, 6.483], [0.836, 5.055, 10.537], [5.318, 6.712, 5.51], [0.569, 9.319, 8.699], [6.514, 10.289, 7.749], [2.8, 0.726, 9.639], [5.656, 5.244, 11.532], [5.492, 8.343, 9.388], [8.829, 0.194, 14.209], [9.889, 7.424, 12.093], [6.81, 8.898, 8.566], [-0.226, 0.256, 13.557], [5.598, 1.404, 5.886], [8.322, 8.989, 9.165], [6.651, 0.181, 6.151], [6.735, 7.722, 7.456], [9.37, 0.597, 7.902], [0.13, 7.949, 13.455], [8.494, 4.187, 7.596], [1.124, 5.967, 8.374], [9.398, 8.479, 6.95], [2.342, 7.92, 7.228], [1.857, 1.486, 6.861], [10.366, 3.76, 10.109], [4.305, 1.082, 10.232], [5.096, 4.588, 12.862], [8.108, 9.893, 11.58], [7.057, 4.287, 8.296], [5.082, 6.752, 11.404], [2.818, 5.676, 6.157], [5.484, 4.293, 8.641], [8.915, 9.565, 15.44], [4.62, 2.615, 6.384], [8.17, 0.663, 5.714], [8.886, 5.684, 7.18], [4.394, 7.836, 10.452], [0.53, 7.518, 10.881], [7.248, 5.28, 11.334], [1.88, 10.378, 6.629], [1.883, 1.97, 16.066], [0.897, 2.608, 10.422], [1.391, 6.453, 9.945], [4.791, 5.529, 7.846], [2.59, 1.467, 14.69], [4.21, 9.188, 11.408], [1.972, 9.331, 7.862], [1.638, 6.504, 6.908], [9.257, 3.603, 11.328], [9.216, 0.403, 11.071], [8.442, 4.681, 12.288], [9.27, 1.555, 6.579], [6.573, 7.714, 5.837], [2.917, 7.129, 10.075], [0.367, 1.914, 6.302], [4.869, 4.063, 5.651], [6.656, 10.129, 10.799], [4.868, 2.918, 7.985], [9.285, 6.987, 6.297], [3.149, 9.836, 8.854], [7.922, 4.153, 13.672], [9.59, 3.572, 8.624], [6.321, 9.27, 5.364], [5.154, 10.58, 11.26], [9.541, 9.507, 8.206], [1.864, 0.39, 10.906], [3.066, 2.214, 6.064], [2.733, -0.198, 14.787], [0.346, 6.641, 5.906], [3.471, 4.312, 19.318], [7.29, 4.227, 19.34], [7.17, 7.947, 17.881], [1.885, 0.557, 21.952], [0.208, 5.697, 17.831], [7.135, 9.649, 21.474], [3.676, 9.425, 19.404], [5.384, 7.244, 23.487], [-0.141, 8.099, 15.498], [4.05, 2.17, 14.532], [8.872, 5.646, 19.835], [5.431, 1.402, 17.816], [8.884, 5.805, 21.964], [1.881, 4.431, 23.437], [7.138, 3.14, 23.06], [1.912, 5.62, 19.825], [3.636, 8.392, 23.058], [5.401, 8.163, 19.613], [0.136, 6.921, 21.671], [3.633, 1.676, 21.667], [3.635, 6.923, 21.669], [1.883, 9.681, 23.42], [5.338, 0.239, 19.78], [7.182, 9.428, 19.398], [7.68, 10.136, 13.158], [2.029, 0.343, 19.817], [1.803, 8.343, 19.415], [3.644, 0.089, 17.609], [8.883, 7.243, 23.486], [1.885, 5.804, 21.964], [3.894, 2.611, 18.387], [0.111, 4.409, 19.372], [5.439, 7.405, 16.062], [8.829, 0.267, 19.806], [5.384, 5.807, 21.961], [2.052, 1.478, 17.978], [8.889, 1.991, 23.48], [0.318, 0.464, 17.856], [7.135, 8.395, 23.058], [1.802, 1.829, 13.301], [7.14, 4.399, 21.481], [0.139, 1.675, 21.662], [0.13, 9.647, 21.473], [-0.024, 8.24, 17.602], [5.387, 9.687, 23.43], [8.88, 6.955, 15.959], [3.64, 9.648, 21.474], [8.89, 4.433, 23.438], [0.065, 9.598, 19.304], [1.885, 1.987, 23.487], [5.344, 5.284, 19.724], [3.7, 8.079, 17.825], [3.63, 4.397, 21.481], [3.634, 3.14, 23.062], [7.075, 5.427, 17.733], [5.385, 4.434, 23.432], [1.88, 6.997, 17.925], [5.377, 6.794, 18.075], [8.907, 6.84, 18.062], [8.942, 8.272, 19.543], [7.133, 6.924, 21.669], [8.887, 0.556, 21.954], [5.385, 1.994, 23.483], [0.135, 8.391, 23.058], [5.385, 0.558, 21.955], [1.887, 7.241, 23.49], [8.884, 9.685, 23.429], [7.136, 1.675, 21.667], [6.933, -0.104, 17.61], [1.596, 3.157, 19.024], [0.138, 3.14, 23.06], [0.135, 4.396, 21.478], [0.269, 1.417, 11.856], [3.559, 5.585, 17.781], [6.958, 8.823, 16.074], [1.88, 7.719, 15.954], [9.478, 5.929, 12.422], [6.604, 2.501, 18.925], [1.995, 9.354, 12.705], [5.926, 1.231, 14.503], [5.208, 0.932, 12.585], [8.718, 1.568, 17.245], [8.066, 1.431, 14.862], [3.774, 9.031, 16.0], [6.056, 2.356, 16.232], [5.49, 10.001, 15.389], [9.084, 3.372, 18.741], [6.189, 4.661, 15.142], [3.621, 2.856, 12.107], [8.628, 8.334, 11.669]]}, "run_times": ["melt and quench of 2 cells with the learned potential PET-MAD, 64 runs (162 atoms): 1,805 to 4,701 s each on 4 vCPUs (AMD EPYC, Intel Xeon).", "r²SCAN relaxation, 128 runs (162 atoms): 118 to 1,779 s each on 16 vCPUs (AMD EPYC, Intel Xeon).", "HSE06 single point, 4 runs (162 atoms): 430 to 992 s each on 16 vCPUs (AMD EPYC, Intel Xeon)."]}